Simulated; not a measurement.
{"formula": "MgCdTe2", "space_group": "Cm", "property": "point defect", "of": {"defect": "In on Cd's site", "site": ["Cd", "2a", 0.7504, 0, 0.2471]}, "method": {"name": "r²SCAN+rVV10 supercell at one k-point, searched from several starting structures in PBEsol, corrected for its size, and set against HSE06's band edges", "program": "VASP 6.6.1, with our DFT code for the band edges and the permittivity, and pydefect 0.10.1 for the correction", "known_error": "Twenty donors' levels were 0.15 eV from measured ones on average, but the seven deeper than 0.1 eV were 0.4 off and the worst 1.4; formation energies were 0.5 eV off for Schottky and Frenkel pairs, nearly all in halides, and a like calculation of neutral oxygen vacancies was 0.8 eV off."}, "notes": ["Charges from +1 to −1 were calculated, in a supercell of 48 atoms whose images lie 12.1 Å apart. There, at one mean-value k-point, away from Γ, VASP relaxed 13 defect structures with PBEsol, and then, with r²SCAN+rVV10, the best at each charge that the defect held. A relaxation stops, often at its first step in the second functional, once it is predicted to gain under 4 meV more in the first or 8 meV in the second, and that gain is counted. One that runs out of steps may have up to 50 meV left. The size correction (after Kumagai and Oba) uses a static permittivity of 8.6 to 8.7 by axis. Of two sites it is on the one that is lowest at a charge of +1, by 0.00 eV in PBEsol. Its other charges were started only there, and on another site its levels may differ.", "The remaining notes are on the crystal's structure and ground state.", "The gap in r²SCAN+rVV10 is typically 20 to 30% too narrow, by our tests.", "With spin–orbit coupling a gap in r²SCAN+rVV10 is usually too narrow, so it needn't be nearer the real one than the gap without."], "caution": "Some of these results are doubtful; see the notes after them.", "values": {"host_band_gap_eV": 2.39, "stable_charges": null, "transition_levels": [{"charges": "+1/0", "above_valence_band_eV": null, "below_conduction_band_eV": null}, {"charges": "0/-1", "above_valence_band_eV": null, "below_conduction_band_eV": null}], "formation_energy_with_fermi_level_at_valence_band_top_eV": {"+1": -1.03, "0": null, "-1": 2.96}, "formation_energy_with_fermi_level_in_mid_gap_eV": null, "growth_for_these_energies": {"favours_the_defect": "most", "chemical_potentials_from_elements_at_0_K_eV": {"In": -0.01, "Cd": -0.16}, "in_equilibrium_with": ["solid CdTe from the Materials Project", "solid InTe (structure by analogy)"]}, "unpaired_electrons": {"+1": 0, "0": 1, "-1": 0}}, "structure": {"cell": {"a": 15.197, "b": 4.586, "c": 7.92, "beta": 100.07}, "sites": [["Mg", "2a", 0, 0, 0], ["Mg", "2a", 0.2507, 0, 0.7508], ["Cd", "2a", 0.5011, 0, 0.5003], ["Cd", "2a", 0.7504, 0, 0.2471], ["Te", "2a", 0.065, 0, 0.6922], ["Te", "2a", 0.3123, 0, 0.4398], ["Te", "2a", 0.5613, 0, 0.1826], ["Te", "2a", 0.814, 0, 0.9322]], "relaxed_in": "r²SCAN+rVV10", "starting_structure": "a calculated one from the Alexandria database"}, "ground_state": {"method": "r²SCAN+rVV10", "program": "our DFT code", "energy_above_hull_meV_per_atom": 2, "magnetic_order": "none"}, "notes_on_the_results": {"notes": ["Aligned by the mean electrostatic potential, HSE06's valence-band top lies 0.25 eV below r²SCAN+rVV10's, and its conduction-band bottom 0.10 eV above r²SCAN+rVV10's, whose gap is 2.04 eV with the supercell's settings. These values leave out spin–orbit coupling, which narrows the ground state's gap by 0.25 eV. Unless it is said below, a deep level stays put while those edges move, so its depth changes by that edge's shift.", "The charges' crossing (+1/−1) lies 2.00 eV above the valence-band top.", "At a charge of +1, it has 4 Te at 2.80 Å, where Cd had 4 Te at 2.83 Å. At a charge of −1, it has 3 Te at 3.03 to 3.06 Å, 2 Mg at 3.18 to 3.22 Å and 1 Cd at 3.35 Å, where Cd had 4 Te at 2.83 Å (of which 1 Te is now 4.30 Å away), and lies 2.0 Å off the site. At a charge of 0 the defect has the localised electron. 36% of its orbital is on one In, with 50% in all on four Te nearby. The In's 4 bonds to Te, of 2.80 Å, lengthen by 0.17 Å.", "These energies put the crystal 2 meV per atom above its competing phases of other formulas, which is within the functional's error, so it is taken as level with them, which narrows the chemical potentials' range or fixes them.", "The following capture's numbers are only for information, and aren't settled, since the energy of one of its two charges isn't. At a charge of 0 the defect can capture a hole from the valence-band top, which frees 1.78 eV. The atoms then move, by 5.4 amu^½ Å in mass-weighted distance, and give 0.46 eV to phonons, so the emission peaks at 1.31 eV. Of that relaxation, 0.07 eV is the correction for the cell's size, mostly for the ions' polarisation beyond it. The motion and its forces are only those within the cell. By the forces that set off that motion, the phonons' mean energy is 17 meV, and so the Huang–Rhys factor is 28. That makes the band 0.21 eV wide at half its height in the cold, and 0.37 eV at 300 K. The two states' parabolas cross 0.93 eV up, which is the classical barrier to capture without light. Any error in HSE06's gap passes into these energies.", "At a charge of 0 the electron is loosely trapped. In our tests such ones came out up to 1.1 eV deeper than in HSE06, so that charge's energy and levels aren't settled. That charge may be the lowest in mid-gap, so the energy there isn't settled.", "These numbers aren't settled, and are only for information. The charges that came out stable are +1, 0 and −1. With the Fermi level at the valence-band top, the formation energy came out at 0.75 eV at a charge of 0. A localised carrier's energy is from an orbital of the distorted cell without it, and moves with its band edge from r²SCAN to HSE06. Counted from the valence-band top, the runs put the level (+1/0) at 1.78 eV and the level (0/−1) at 2.21 eV. In mid-gap the formation energy came out at 0.16 eV.", "With the Fermi level less than 1.03 eV above the valence-band top its energy is below zero, so it would form until it had pushed the Fermi level back.", "At a charge of −1 it has moved so far that it is really an interstitial beside a vacancy. Only the nearest neighbours are listed, so longer bonds may be left out."]}, "run_times": {"this_property": ["Our DFT code, r²SCAN single point, 2 runs (8 atoms): 9 s (36 k-points) and 25 s (128 k-points) on 4 vCPUs.", "Our DFT code, r²SCAN single point with band energies (8 atoms, 36 k-points, bands at 100 k-points): 13 s on 16 vCPUs (AMD EPYC).", "Our DFT code, r²SCAN single point with band energies, 4 runs (8 atoms): from 8 s (36 k-points, bands at 10 k-points) to 24 s (80 k-points, bands at 4 k-points) on 4 vCPUs (AMD EPYC), summing to 51 s.", "Our DFT code, HSE06 single point with band energies (8 atoms, 36 k-points, bands at 1 k-point): 64 s on 16 vCPUs (AMD EPYC).", "Our DFT code, r²SCAN DFPT Γ-point phonons, permittivity and Born charges with their ground state (8 atoms, 72 k-points, further k-points of its own for the field's response): 1.8 min on 16 vCPUs (AMD EPYC).", "pydefect, finite-size charge corrections, 18 runs: 2 to 3 s each on 4 vCPUs (AMD EPYC), summing to 39 s.", "Its runs, timed or not, include those on the perfect crystal, and any on an element, but not those behind its hull of competing phases."]}}